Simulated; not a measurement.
{"formula": "Co3TeO8", "space_group": "R-3m", "property": "a calculation that gave no result", "of": {"calculation": "the phonons' Boltzmann equation", "settings": {"functional": "r2SCAN+U", "temperature": 300, "grain": 100}}, "method": {"name": "the phonons' Boltzmann equation, for the crystal as relaxed in r²SCAN+U+rVV10 (U = 2.3 eV on Co)", "program": "dft"}, "notes": ["The remaining notes are on the crystal's structure and ground state.", "r²SCAN+U+rVV10 can choose the wrong magnetic order, or give one to a crystal that really has none."], "caution": "The crystal's structure or ground state is in some doubt; see the notes after the results.", "structure": {"cell": {"a": 5.757, "c": 13.259}, "sites": [["Co", "9d", 0.5, 0, 0.5], ["Te", "3b", 0, 0, 0.5], ["O", "6c", 0, 0, 0.231], ["O", "18h", 0.1651, 0.8349, 0.0928]], "relaxed_in": "r²SCAN+U+rVV10 (U = 2.3 eV on Co)", "starting_structure": "a calculated one from the Materials Project"}, "ground_state": {"method": "r²SCAN+U+rVV10", "program": "dft", "energy_above_hull_meV_per_atom": 144, "magnetic_order": "ferromagnetic"}, "notes_on_the_results": {"notes": ["The conductivity isn't settled, since in 2 of the first 2 pairs of displaced supercells the electrons settled with other magnetic moments than the crystal's at rest. The supercells have other k-points and another smearing than the ground state, which can change a metal's moments too.", "The remaining notes are on the crystal's structure and ground state.", "Another structure of this formula, one from the Materials Project in space group P6_3mc, lies 48 meV per atom below the crystal.", "The crystal comes out as a metal with its U, which suits insulators: a U favours moments, and an order of charges or orbitals that would open a gap can be missed."]}, "run_times": {"this_calculation": ["Drawing of randomly displaced supercells: 2 s on 4 vCPUs (AMD EPYC).", "r²SCAN+U+rVV10 single point, 4 runs (spin-polarised): from 43 s (36 atoms, 45 k-points) to 4.8 min (60 atoms, 25 k-points) on 16 vCPUs, summing to 10 min.", "Together these used 2.7 vCPU-hours."]}}